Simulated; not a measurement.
{"formula": "FeBe5", "space_group": "F-43m", "property": "magnetic ground state among collinear orders", "method": {"name": "r²SCAN", "program": "dft", "known_error": "On metals of V to Ni other than oxides and halides in our tests, it told rightly whether a magnet has a net moment or is an antiferromagnet in 82 of 96, made strong magnets' net moments 14% too large on average, and gave moments to 13 of 22 that have no magnetic order. Its competing phases and elements may have used one too. Put on one zero, their energies agreed within 0.13 meV per atom in nine of ten, but about one magnetic run in fifty ended in another state."}, "notes": ["The moments are spins alone, and a site's is that within a sphere whose radius is about 0.4 of its atom's shortest bond.", "A real form can lie above another if it is made at high pressure or temperature. DFT can also misrank two forms, as r²SCAN puts rutile above anatase, and hcp Co above bcc.", "r²SCAN puts the magnetic metals Cr, Fe and Co too low in energy beside many of their compounds, so one that has been made can seem unstable, most of all where that element is among its competing phases.", "r²SCAN can give a metal moments that are too large, or that the real one lacks, and can choose the wrong order."], "caution": "Some of these results are doubtful; see the notes after them.", "structure": {"cell": {"a": 5.871}, "sites": [["Fe", "4a", 0, 0, 0], ["Be", "4c", 0.25, 0.25, 0.25], ["Be", "16e", 0.6256, 0.6256, 0.6256]], "relaxed_in": "r²SCAN", "starting_structure": "a calculated one from the Materials Project"}, "values": {"magnetic_order": "antiferromagnetic", "kind_of_order_is_decided_in_this_method": true, "net_moment_μB_per_formula_unit": 0.0, "site_moments_μB": {"Fe": [2.3, -2.3]}, "list_of_orders": [{"order": "the ground state's order (spins opposed in 2/3 of the Fe–Fe pairs at 4.13 Å and 1/3 at 5.84 Å)", "energy_meV_per_magnetic_atom": -62}, {"order": "spins opposed in 2/3 of the Fe–Fe pairs at 4.13 Å and none at 5.84 Å", "energy_meV_per_magnetic_atom": -44}, {"order": "spins opposed in half of the Fe–Fe pairs at 4.13 Å and all at 5.84 Å", "energy_meV_per_magnetic_atom": -25}, {"order": "parallel spins", "energy_meV_per_magnetic_atom": 0}]}, "ground_state": {"method": "r²SCAN", "program": "dft", "energy_above_hull_meV_per_atom": 77}, "notes_on_the_results": {"notes": ["By their coarse meshes of k-points, the list's energies can be several meV off.", "Another structure of this formula, one from Alexandria in space group Cmmm, lies 29 meV per atom below the crystal.", "Spins are opposed in 2/3 of the Fe–Fe pairs at 4.15 Å and in 1/3 at 5.87 Å.", "This is the lowest state found from eight collinear starts. The list's distances and energies, per Fe, are from rougher runs with fewer k-points, on the structure to which parallel spins first relaxed. With the two compared states relaxed and with the full k-points, this state lies 63 meV per Fe below parallel spins. The list leaves out the state without moments, which lies at +355.", "Parallel spins gain 11.6 meV per Fe by a distortion that changes the crystal's symmetry, to which an opposed order led, and the comparison allows for that.", "In its magnetic order, a distortion strains the crystal by up to 0.3% and shifts atoms by up to 0.02 Å, which is averaged out in the structure that is given."]}}